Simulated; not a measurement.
{"formula": "Pr3Tl", "space_group": "Pm-3m", "property": "phonon-limited electrical resistivity", "method": {"name": "An attempt at harmonic phonons and their coupling to the electrons by linear response in r²SCAN, without spin–orbit coupling, and then at the Boltzmann equation, whose result our own script scales to the converged plasma energy", "program": "our DFT code", "known_error": "In our tests it gave 0.35 to 1.6 times the measured resistivities of 37 compounds, and typically 0.85 times, but no crystal in those tests has 4f moments."}, "notes": ["The remaining notes are on the crystal's structure and ground state.", "Pr is calculated as trivalent, with its 4f electrons held in the core, so their moment and levels are left out. Its PAW file is pslibrary's, regenerated with an added f projector that was set by agreement with VASP.", "The ground state's values with spin–orbit coupling are our DFT code's without it, plus the changes that VASP finds in r²SCAN, since our DFT code can't add it with our PAW files that hold 4f electrons in the core."], "caution": "Some of these results are doubtful; see the notes after them.", "values": {"resistivity_300K_microohm_cm": null}, "structure": {"cell": {"a": 5.028}, "sites": [["Pr", "3c", 0, 0.5, 0.5], ["Tl", "1a", 0, 0, 0]], "relaxed_in": "r²SCAN", "starting_structure": "a measured one from the Crystallography Open Database"}, "ground_state": {"method": "r²SCAN", "program": "our DFT code", "energy_above_hull_meV_per_atom": 7, "magnetic_order_without_4f_moments": "ferromagnetic", "kind_of_order_is_decided_in_this_method": false}, "notes_on_the_results": {"notes": ["No value is given. The ground state has moments, which a run in PBEsol didn't keep, and this calculation is of the crystal without them.", "The run's numbers follow all the same. They may be far off.", "Our DFT code relaxed the crystal again in r²SCAN, where its volume is 0.5% smaller. Linear response gave its harmonic phonons and their coupling to the electrons, on a mesh that stands for a supercell 15 Å wide. The electrons' smearing of 0.4 eV, with which the phonons were calculated, can hide a weak charge-density wave. For the sums over the Fermi surface, the phonons and their coupling were interpolated onto a much denser mesh.", "By the Boltzmann equation, phonons give a perfect crystal 141 μΩ cm at 300 K.", "Carriers, in r²SCAN: a plasma energy of 3.76 eV, 1.52 states per eV per atom at the Fermi level, and a root mean square speed of 0.34 × 10⁶ m/s. The density of states is averaged over much less than 0.1 eV, and a mean over that range differs from it.", "Scattering: λ = 1.83, and λ_tr = 1.73 with each collision counted by how much it turns the current. Half of λ_tr comes from phonons under 6.5 meV. The lifetime, by Drude's formula, is 2.45 fs.", "In μΩ cm, the resistivity is 1207 λ_tr over the square of the plasma energy in eV, times 0.99 for how fully 300 K excites the phonons, and times 0.96 for the rest: the current favours the states that scatter least, and the bands change within kT of the Fermi level. With only the temperature and the phonons' excitation changed, as in Ziman's formula, it rises by 0.338% per K at 300 K, and falls to 32.8 μΩ cm at 77 K, where that formula errs high. Half of the resistivity at 77 K comes from phonons under 6.3 meV.", "The mean free path, weighted by the current, is 1.17 nm. That is so short that a real crystal's resistivity would begin to saturate, below this value. A square wire 8 nm wide along an edge of the cubic cell would have 153 μΩ cm, if its walls scatter every electron diffusely. Wires in other directions may differ: in our two tests on cubic metals, they gave up to 7% more in NiAl, and about twice as much in ReO₃.", "By Drude's formula, the resistivity is scaled from the plasma energy on the Fermi surface's mesh to the converged one. The mean free path isn't scaled, and its change with the mesh isn't given. With an eighth of the points on the mesh for the Fermi surface, the resistivity comes out within 1%, and the wire's differs by 1%. The full mesh's density of states is within 3% of the converged one. The phonons' own mesh wasn't refined. The phonons were calculated directly at none of the wavevectors that would double the primitive cell, so an instability there could be missed.", "Its λ is over 1.3, and one so large is often overstated. In our test, three compounds with one got about two to four times the λ that measurements give. The resistivity rises with λ. The Fermi level lies on a narrow peak, where the density of states is 27% above its mean over about 0.2 eV either way. The smeared phonons don't feel that peak, and scattering would wash it out, so λ may be too high. The 4f moments of Pr, which would scatter the carriers too, are left out. Spin–orbit coupling is left out, which may matter with Tl.", "The remaining notes are on the crystal's structure and ground state.", "Its volume ends 6% larger than in the measured structure from which it began, which is beyond the usual error.", "Only estimates put some other structures of this formula higher, so one may still be lower. They rest partly on a stored DFT result in VASP's r²SCAN, shifted by a fit to the scale of our DFT code's r²SCAN, and partly on a structure that a learned potential relaxed, and DFT didn't.", "The magnetic order is undecided, since the lowest states are too close to rank with confidence. DFT often gives a metal weak moments, outside its 4f shells, that the real one lacks, so this one's may not be real. In the real crystal, ordered 4f spins can induce such weak moments, and set their order."]}, "run_times": {"this_property": ["Our DFT code, r²SCAN single point (4 atoms, 5×5×5 k-mesh): 4 s on 4 vCPUs (Intel Xeon).", "Our DFT code, r²SCAN relaxation (4 atoms, 500 k-points, 4 steps): 8 s on 4 vCPUs (Intel Xeon).", "Our DFT code, r²SCAN relaxation (4 atoms, 13×13×13 k-mesh, 3 steps): 6 s on 16 vCPUs (AMD EPYC).", "Our DFT code, r²SCAN DFPT electron–phonon coupling with its ground state, Boltzmann resistivity and Eliashberg equations (4 atoms, 9×9×9 k-mesh, 3×3×3 q-mesh, 20×20×20 fine k- and q-mesh): 4.2 min on 16 vCPUs (AMD EPYC).", "Together these used 69 vCPU-minutes."]}}